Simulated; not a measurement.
{"formula": "RbLuF4", "space_group": "Cmcm", "property": "refractive index and optical absorption", "method": {"name": "r²SCAN by independent particles, moved to HSE06's gap, without excitons, local fields, phonons or spin–orbit coupling", "program": "dft", "known_error": "In our tests on 54 crystals with direct gaps over 1.2 eV, it missed the refractive index measured below the gap by 3% on average, while Abbe numbers were about a quarter too high, and absorption near the edge was often only half the measured."}, "notes": ["r²SCAN puts lutetium's filled 4f level too high, so it may form the valence top here or mix into it, where a real crystal's doesn't.", "The onsets rest on HSE06's gap, which is too narrow in such halides, and leave out excitons, which lower a real edge and so take back part of that error. In our tests on five, that gap lay from 1.5 eV under the measured edge of absorption to 0.3 above it.", "The remaining notes are on the crystal's structure and ground state.", "r²SCAN puts Lu's filled 4f levels above fluorine's 2p band, so a fluoride's gap can be too narrow in r²SCAN. In our tests two Lu fluorides' gaps lay 1.2 to 1.3 eV under those with Y in place of Lu, against 0.2 to 0.3 in HSE06.", "The gap of a halide in r²SCAN is typically 25 to 35% too narrow, by our tests."], "caution": "Some of these results are doubtful; see the notes after them.", "values": {"refractive_index_at_long_wavelengths": 1.41, "electronic_permittivity": 1.98, "refractive_index_at_589_nm": 1.41, "refractive_index_at_589_nm_by_polarisation": {"along a": 1.41, "along b": 1.43, "along c": 1.41}, "birefringence_at_long_wavelengths": 0.017, "birefringence_at_589_nm": 0.018, "abbe_number": 100, "onset_of_direct_absorption_at_1_per_μm_eV": 8.32, "onset_above_band_gap_eV": 0.18, "onset_of_direct_absorption_at_10_per_μm_eV": 10.35, "direct_absorption_at_589_nm_per_μm": 0, "efficiency_of_an_ideal_solar_cell_0.5_μm_thick_by_direct_absorption_percent": 0.0}, "structure": {"cell": {"a": 4.297, "b": 13.196, "c": 8.297}, "sites": [["Rb", "4c", 0, 0.2688, 0.25], ["Lu", "4a", 0, 0, 0], ["F", "4b", 0, 0.5, 0], ["F", "4c", 0, 0.0429, 0.25], ["F", "8f", 0, 0.1545, 0.5579]], "relaxed_in": "r²SCAN", "starting_structure": "a calculated one, made by putting other elements into a structure from the Materials Project or the Crystallography Open Database and relaxing it with the learned potential PET-OMat"}, "ground_state": {"method": "r²SCAN", "program": "dft", "energy_above_hull_meV_per_atom": 53, "magnetic_order": "none"}, "notes_on_the_results": {"notes": ["Every transition is moved up by 1.95 eV, which makes the least direct gap 8.14 eV, as in HSE06. That is also its band gap.", "The transition across r²SCAN's least direct gap, at Γ, is weak: its Kane energy 2|p|²/m is 0.37 eV, as a mean over polarisations (0.00 along a, 0.94 along b and 0.17 along c). That is summed over the 2 transitions within about 0.03 eV of the lowest. The first transition at that point whose mean Kane energy is 1 eV or more lies 2.20 eV higher.", "Some polarisation reaches 1 per μm at 8.23 eV, and at 8.35 eV all of them do, a spread of 0.12 eV. By axis, it is first reached at 8.35 eV along a, 8.23 eV along b and 8.34 eV along c.", "Up to 15 eV, the mean ε₂, smoothed by 0.1 eV, has peaks of 1.8 at 11.2 eV, 1.9 at 13.5 eV and 1.4 at 14.7 eV.", "Spin–orbit coupling, which is left out, narrows the least direct gap by 0.09 eV, and may move the onsets by as much.", "The remaining notes are on the crystal's structure and ground state.", "Another structure of this formula, one built by analogy with a form of RbCeF₄, in space group Pnma, lies 18 meV per atom below the crystal."]}, "run_times": {"this_property": ["HSE06 single point with band energies (12 atoms, 36 k-points, bands at 3 k-points): 32 s on 16 vCPUs (Intel Xeon).", "r²SCAN single point with independent-particle optics (12 atoms, 80 k-points, 40-point k-mesh for the optics, 122 bands, k·p interpolation between the k-points): 61 s on 4 vCPUs (AMD EPYC).", "r²SCAN single point with independent-particle optics (12 atoms, 80 k-points, 1 k-point for the optics, 41 empty bands): 13 s on 4 vCPUs (AMD EPYC).", "Together these used 13 vCPU-minutes."]}}